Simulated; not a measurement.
{"formula": "CdBeO2", "space_group": "Pna2_1", "property": "Bader charges", "method": {"name": "r²SCAN, with Bader's analysis of the density", "program": "our DFT code", "known_error": "In our tests on over 100 crystals, our DFT code's and VASP's mean charges of an element differed by 0.01 e in the median, and by about 0.3 e at most, in perchlorates, where our DFT code's match a calculation with all the electrons."}, "notes": ["A Bader charge is not an oxidation state: in a salt it's usually smaller, and in an alloy it also counts how the atoms share the space.", "Our own script averages the atoms' charges, and gives any maximum of the density on a bond between two like atoms of a non-metal or metalloid to those atoms.", "The remaining notes are on the crystal's structure and ground state.", "The gap of an oxide of Zn, Cd, In or tetravalent Sn in r²SCAN is often half the real one."], "values": {"mean_charges_e": {"Cd": 1.21, "Be": 1.76, "O": -1.49}, "mean_basin_volumes_Å3": {"Cd": 14.8, "Be": 1.4, "O": 12.9}}, "structure": {"cell": {"a": 5.225, "b": 6.414, "c": 5.013}, "sites": [["Cd", "4a", 0.0908, 0.1221, 0], ["Be", "4a", 0.0632, 0.6252, 0.0069], ["O", "4a", 0.0272, 0.5759, 0.3282], ["O", "4a", 0.1252, 0.1712, 0.4382]], "relaxed_in": "r²SCAN", "starting_structure": "a calculated one from the Alexandria database"}, "ground_state": {"method": "r²SCAN", "program": "our DFT code", "energy_above_hull_meV_per_atom": 90, "magnetic_order": "none"}, "run_times": {"this_property": ["Our DFT code, r²SCAN single point with Bader charges (16 atoms, 240 k-points): 29 s on 4 vCPUs (AMD EPYC)."]}}